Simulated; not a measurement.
{"formula": "LaFeP2", "space_group": "P4/nmm", "property": "orbital make-up of the electronic states", "method": {"name": "r²SCAN, with Löwdin's projections of the states", "program": "our DFT code", "known_error": "In our tests on 61 crystals, our DFT code and VASP agreed within 0.05 eV on a centre and 1 point on a share nine times in ten, but another choice of orbitals often changes a share by 10 to 60% of itself, and typically moves a centre by 0.1 eV, or by 0.3 for an early metal's d and 0.7 for a metal's p."}, "notes": ["Our DFT code projects the states on free atoms' orbitals, made orthogonal by Löwdin's method, and our own script averages over energy, so counts and shares are approximate.", "A shell's centre is the mean energy of the middle 80% of its filled states, over all its element's atoms, and its marks are the means around their 10% and 90% points. Its count includes its share of the bonds, so a formally empty shell has one too.", "Energies are from the Fermi level, and states are counted down to −12 eV, or −17 for La 5d and P 3p. A shell may have gaps between its marks, so its centre is a mean and needn't be a level. Weight in a distant band can pull a mark far out, and the centre too.", "Densities of states are of both spins, and are converged to about 5%, except beside narrow peaks and in dips. Those at the Fermi level are averaged over about 0.1 eV, so beside a steep edge they take in its tail.", "The rest of the states lies in shells that aren't named, such as most elements' outer s, or in no orbital, as between the atoms. Most metals' empty p shells aren't projected on, so their neighbours' counts and shares take in part of that weight.", "The d shell of La is wide enough to take in part of the neighbours' states, so its weight in the filled states and at the Fermi level can be too high.", "The f shell of La is empty in the free atom, so its count is mixed in from other states, and its weight in the filled states and at the Fermi level depends much on the projection.", "The remaining notes are on the crystal's structure and ground state.", "r²SCAN puts the magnetic metals Cr, Fe and Co too low in energy beside many of their compounds, so one that has been made can seem unstable, most of all where that element is among its competing phases.", "In square sheets of Fe in tetrahedra, r²SCAN gives moments that are too large, and often a gap. Real crystals with such sheets are mostly metals, with smaller moments or, as in FeSe and LiFeAs, no magnetic order.", "r²SCAN can give a metal moments that are too large, or that the real one lacks, and can choose the wrong order."], "caution": "The crystal's structure or ground state is in some doubt; see the notes after the results.", "values": {"filled_shells": {"La 5d": {"electrons_per_atom": 2.2, "centre_eV": null, "lower_mark_eV": null, "upper_mark_eV": -0.6}, "La 4f": {"electrons_per_atom": 0.2, "centre_eV": -2.24, "lower_mark_eV": -6.4, "upper_mark_eV": -0.3}, "Fe 3d": {"electrons_per_atom": 6.8, "centre_eV": -2.83, "lower_mark_eV": -5.0, "upper_mark_eV": -0.8}, "P 3p": {"electrons_per_atom": 3.6, "centre_eV": -3.65, "lower_mark_eV": -6.2, "upper_mark_eV": -1.4}}, "states_at_the_fermi_level_per_eV_per_atom": 0.45, "mean_states_per_eV_per_atom_in_ranges_from_the_fermi_level": {"−1.5 to 0 eV": 0.56, "−0.3 to 0 eV": 0.43, "0 to 0.3 eV": 0.39, "0 to 1.5 eV": 0.64}, "shares_at_the_fermi_level_percent": {"Fe 3d": 42, "La 5d": 25, "P 3p": 18, "La 4f": 5, "the rest": 9}, "states_at_the_fermi_level_per_eV_per_atom_of_its_element": {"La 5d": 0.46, "La 4f": 0.097, "Fe 3d": 0.76, "P 3p": 0.16}}, "structure": {"origin_choice": 2, "cell": {"a": 3.805, "c": 10.401}, "sites": [["La", "2c", 0.25, 0.25, 0.2733], ["Fe", "2a", 0.75, 0.25, 0], ["P", "2b", 0.75, 0.25, 0.5], ["P", "2c", 0.25, 0.25, 0.874]], "relaxed_in": "r²SCAN", "starting_structure": "a guess, made by putting other elements into a known structure and scaling its cell"}, "ground_state": {"method": "r²SCAN", "program": "our DFT code", "energy_above_hull_meV_per_atom": 159, "magnetic_order": "antiferromagnetic"}, "notes_on_the_results": {"notes": ["Part of La 5d lies far down, among the s bands, which pull its lower mark down to −9.9 eV, and can pull its centre too, which comes out at −3.30 eV, so neither is given as a value.", "Within 1.5 eV of the Fermi level the density of states, per eV and atom and averaged over about 0.1 eV, is highest (1.15) at −1.30 eV. Within 1.5 eV of the Fermi level it is lowest (0.34) at +0.15 eV.", "The remaining notes are on the crystal's structure and ground state.", "The crystal's relaxation moved far from the starting structure.", "In its magnetic order, a distortion strains the crystal by up to 1.0%, which is averaged out in the structure that is given."]}, "run_times": {"this_property": ["Our DFT code, r²SCAN single point with density of states (16 atoms, 7×7×7 k-mesh, 13×13×13 k-mesh for the density of states, spin-polarised): 93 s on 16 vCPUs (AMD EPYC)."]}}